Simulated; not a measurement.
{"material": "amorphous SiO₂/largely crystalline HfO₂ with an oxide layer of 75% Ba and 25% La", "family": "dipole layers between amorphous silica and largely crystalline hafnia", "design": {"dopant": "Ba", "codopant": "La", "share": 25}, "added_cations_1e14_per_cm2": {"Ba": 5.44, "La": 1.81}, "method": "Learned potentials made this structure. NEP89 quenched the two films, and PET-MAD relaxed them, and then, with every mass set to 25 u, melted the middle of the stack at 5000 K, held it at 3200 K for 4.5 ps, cooled it to 1400 K in 9 ps and then to 100 K, and relaxed it. r²SCAN at 500 eV (PAW, Γ point, dipole correction) then relaxed it for up to 12 steps, towards 0.12 eV/Å. Atoms tagged 0 stayed where the potentials put them, and those tagged 2 moved as one body. The undoped stacks' and crystalline oxides' values were calculated beforehand in the DFT code, with the same PAW files. A threshold shift is the vacuum step of a blank, which is the same stack with a layer of HfO₂, less this stack's.", "check_against_measurements": "This method missed its check: for six elements, differences between mean shifts were 0.32 V off, where 0.25 was allowed and predicting no change gives 0.44. That supports a large change's direction, and not its size. The other quantities are unchecked. No measured shift was compared for Ba.", "limits": "There is no silicon channel, gate metal or fixed charge, and the layer was put at the interface by hand. The potentials have no explicit long-range electrostatics. PET-MAD's energies favour large dipoles more than r²SCAN's do, so it probably exaggerates differences between layers. The slab's free faces can set its gap. The melt's height is fixed by an assumed volume for each oxide, which the added thickness mostly repeats.", "note": "This is one small glass. Its step scatters from glass to glass by 0.6 to 1.2 V, depending on the layer, so only the mean of many is a prediction. A state's shares are as the DFT code divides it among the atoms, and another division would give other shares.", "zero_of_the_shifts": "The blank only adds HfO₂ to HfO₂, which should shift nothing, yet its vacuum step lies 0.26 ± 0.05 V from that of the stack with no layer, for an unknown cause. So the zero of these shifts is unsure by about that much, and those from the blank were mostly more negative than the measured ones.", "threshold_shift_of_all_cells_V": {"mean": -1.266, "standard_error": 0.076, "cells": 128, "mean_from_the_stack_with_no_layer": -1.001}, "r2SCAN": {"vacuum_step_hafnia_less_silica_eV": -0.052, "slab_gap_eV": 3.983, "highest_filled_state_shares": {"O": 0.95, "Si": 0.0, "Hf": 0.04, "La": 0.0, "Ba": 0.01}, "lowest_empty_state_shares": {"O": 0.64, "Si": 0.23, "Hf": 0.03, "La": 0.04, "Ba": 0.07}, "threshold_shift_V": -1.789, "largest_force_left_eV_per_angstrom": 1.119, "dopants": {"Ba": {"effective_coordination_number": 6.36, "oxygen_bond_angstrom": 2.778, "share_of_its_oxygens_on_Si": 0.48, "share_of_its_oxygens_on_Hf": 0.52}, "La": {"effective_coordination_number": 5.48, "oxygen_bond_angstrom": 2.426, "share_of_its_oxygens_on_Si": 0.58, "share_of_its_oxygens_on_Hf": 0.42}}, "Si_O_Si_bridges": 44, "oxygens_on_one_Si": 8, "O_O_bonds": 0}, "structure_from_the_learned_potentials": {"cell_angstrom": [10.5, 10.5, 30.0], "elements": "O Si O Si O O Si Si O Si O Si O O O O Si O O O O Si Si O O O Si O O O O O Si O O O O Si O O O O Si O O Si Si Si O O O Si O O Si O O O O O O Si Si O O O O O Si Si Si Si O Hf O O Hf O O O Hf Hf O O O Hf O Hf O Hf O O Hf O O O O Hf O O O O O Hf Hf O O Hf Hf O O Hf Hf O Hf O O Hf O O O O O O O O Hf O Hf O Hf O O O O O O Hf O O O Hf Hf Hf La La O O Ba Ba O Ba Ba Ba O O O O O O Ba", "tags": "00111000011111000101011110011001010101110110101111110011011000000000001111222222211212111121222212111111212122222222212111122221112212121111211111111111111111111", "positions_angstrom": [[10.264, 2.8, 5.55], [2.263, 7.018, 7.095], [0.362, 4.79, 16.67], [6.962, 9.858, 12.638], [3.974, 6.956, 10.755], [3.798, 2.827, 8.34], [10.419, 5.594, 7.59], [8.931, 3.667, 6.059], [3.517, 6.931, 6.092], [5.387, 6.41, 11.235], [5.321, 1.987, 10.148], [3.826, 2.796, 9.915], [0.259, 5.068, 13.366], [4.212, 10.114, 10.535], [2.628, 7.058, 8.675], [5.298, 7.05, 7.916], [6.586, 6.3, 8.508], [7.462, 0.739, 13.427], [7.691, 7.498, 8.573], [8.832, 6.807, 10.853], [1.378, 5.684, 6.912], [8.716, 1.638, 14.02], [2.912, 0.224, 11.309], [9.062, 2.676, 10.09], [0.105, 0.837, 10.658], [4.754, 1.205, 6.398], [3.985, 2.627, 6.735], [6.412, 7.562, 11.649], [9.704, 0.924, 15.036], [5.816, 10.239, 8.369], [1.142, 0.468, 6.181], [9.499, 2.086, 12.634], [9.658, 3.0, 8.62], [2.788, 1.747, 10.598], [2.437, 2.69, 6.187], [2.699, 4.36, 12.835], [10.167, 6.987, 8.367], [7.952, 7.245, 12.183], [3.521, 4.444, 10.119], [2.919, 0.407, 12.885], [7.506, 3.908, 5.273], [1.74, 9.562, 11.035], [5.558, 0.302, 9.966], [3.308, 9.922, 7.491], [8.045, 3.012, 14.497], [5.055, 7.336, 6.328], [0.485, 9.903, 10.061], [9.095, 7.574, 9.441], [6.2, 5.653, 9.987], [6.718, 10.402, 11.06], [9.643, 9.006, 9.969], [1.248, 4.782, 12.17], [1.452, 8.335, 6.587], [1.031, 9.946, 8.587], [2.864, 6.038, 10.014], [4.909, 2.964, 13.094], [5.306, 8.948, 6.105], [1.548, 5.896, 10.965], [5.168, 5.407, 12.484], [5.923, 6.235, 5.463], [10.247, 4.506, 8.773], [1.723, 9.815, 7.165], [6.281, 4.722, 6.034], [6.855, 5.044, 7.523], [4.933, 3.802, 6.106], [8.547, 2.899, 7.442], [9.44, 5.187, 6.369], [0.447, 2.175, 8.035], [0.943, 2.064, 6.466], [4.836, 10.209, 7.063], [4.225, 4.398, 13.439], [10.206, 2.255, 11.223], [9.858, 7.634, 16.762], [1.077, 6.676, 17.147], [0.651, 6.422, 24.664], [0.646, 8.864, 24.725], [9.4, 2.476, 24.302], [2.397, 6.471, 22.705], [4.146, 6.421, 24.662], [2.398, 1.224, 22.721], [2.397, 7.717, 24.294], [3.337, 0.87, 17.474], [6.617, 0.469, 19.802], [9.397, 9.196, 22.912], [0.841, 7.844, 21.031], [5.9, 2.476, 24.303], [3.993, 1.921, 19.373], [5.544, 1.793, 20.635], [7.484, 3.925, 17.147], [2.43, 6.51, 20.4], [5.894, 6.475, 22.704], [2.212, 7.436, 15.797], [0.65, 5.059, 23.187], [2.398, 3.942, 22.906], [7.649, 8.864, 24.727], [0.648, 3.621, 24.722], [6.436, 3.304, 19.789], [9.398, 7.72, 24.295], [2.731, 0.466, 15.623], [7.295, 6.77, 16.169], [6.779, 8.097, 20.433], [5.044, 1.641, 16.594], [2.12, 2.667, 17.407], [9.603, 6.7, 20.684], [4.148, 10.311, 23.203], [1.796, 0.234, 18.811], [9.401, 6.472, 22.708], [0.918, 3.704, 18.603], [7.649, 10.312, 23.205], [5.9, 3.947, 22.908], [7.649, 1.179, 24.68], [2.398, 2.474, 24.303], [0.648, 10.311, 23.204], [9.402, 3.942, 22.904], [7.651, 5.058, 23.184], [0.651, 1.177, 24.68], [4.146, 8.862, 24.723], [0.616, 9.211, 19.592], [4.149, 1.176, 24.679], [7.967, 6.028, 13.187], [4.091, 5.277, 21.038], [6.555, 6.015, 18.693], [2.158, 5.367, 18.673], [5.899, 9.2, 22.916], [7.652, 3.621, 24.718], [5.899, 1.228, 22.721], [5.897, 7.718, 24.294], [0.751, 0.009, 21.116], [8.019, 7.484, 17.876], [9.517, 3.023, 18.799], [4.148, 5.058, 23.186], [2.397, 9.197, 22.912], [7.784, 5.43, 21.03], [9.399, 1.223, 22.722], [9.3, 5.908, 18.827], [7.646, 6.424, 24.658], [1.738, 7.812, 18.722], [2.33, 1.184, 20.564], [0.598, 5.37, 20.959], [9.306, 8.442, 19.424], [4.147, 3.619, 24.719], [7.995, 4.312, 18.992], [5.439, 9.283, 19.484], [5.853, 6.37, 20.566], [8.68, 5.198, 15.351], [4.695, 1.031, 14.34], [4.205, 4.744, 14.986], [8.24, 8.794, 12.696], [7.695, 1.244, 17.411], [1.329, 3.045, 15.013], [6.774, 9.022, 17.834], [7.158, 3.613, 11.95], [4.75, 4.121, 17.521], [4.935, 7.882, 15.89], [5.686, 9.49, 13.548], [1.541, 2.887, 20.276], [4.218, 7.628, 20.041], [4.229, 9.635, 17.91], [0.779, 3.426, 11.325], [4.195, 0.042, 21.057], [1.014, 9.362, 14.587]]}, "structure_after_r2SCAN": {"cell_angstrom": [10.5, 10.5, 30.0], "elements": "O Si O Si O O Si Si O Si O Si O O O O Si O O O O Si Si O O O Si O O O O O Si O O O O Si O O O O Si O O Si Si Si O O O Si O O Si O O O O O O Si Si O O O O O Si Si Si Si O Hf O O Hf O O O Hf Hf O O O Hf O Hf O Hf O O Hf O O O O Hf O O O O O Hf Hf O O Hf Hf O O Hf Hf O Hf O O Hf O O O O O O O O Hf O Hf O Hf O O O O O O Hf O O O Hf Hf Hf La La O O Ba Ba O Ba Ba Ba O O O O O O Ba", "tags": "00111000011111000101011110011001010101110110101111110011011000000000001111222222211212111121222212111111212122222222212111122221112212121111211111111111111111111", "positions_angstrom": [[10.264, 2.8, 5.55], [2.263, 7.018, 7.095], [0.762, 5.124, 16.425], [7.169, 10.011, 12.511], [3.957, 6.999, 10.763], [3.798, 2.827, 8.34], [10.419, 5.594, 7.59], [8.931, 3.667, 6.059], [3.517, 6.931, 6.092], [5.386, 6.495, 11.226], [5.418, 1.982, 10.013], [3.924, 2.816, 9.94], [0.136, 5.088, 13.134], [4.326, 10.117, 10.555], [2.628, 7.058, 8.675], [5.298, 7.05, 7.916], [6.586, 6.3, 8.508], [7.805, 0.924, 13.076], [7.691, 7.498, 8.573], [8.804, 6.789, 10.818], [1.378, 5.684, 6.912], [8.938, 1.767, 13.902], [3.001, 0.232, 11.268], [9.128, 2.654, 10.109], [0.141, 0.812, 10.666], [4.754, 1.205, 6.398], [3.985, 2.627, 6.735], [6.409, 7.654, 11.61], [9.798, 1.041, 15.019], [5.816, 10.239, 8.369], [1.142, 0.468, 6.181], [9.953, 2.206, 12.697], [9.658, 3.0, 8.62], [2.852, 1.719, 10.521], [2.437, 2.69, 6.187], [2.632, 4.614, 12.736], [10.167, 6.987, 8.367], [7.95, 7.32, 12.129], [3.551, 4.494, 10.077], [3.042, 0.43, 12.838], [7.506, 3.908, 5.273], [1.828, 9.56, 11.007], [5.632, 0.324, 9.928], [3.308, 9.922, 7.491], [8.193, 3.123, 14.305], [5.055, 7.336, 6.328], [0.541, 9.881, 10.079], [9.104, 7.58, 9.433], [6.19, 5.697, 9.994], [6.856, 10.409, 10.922], [9.696, 8.982, 9.986], [1.198, 4.858, 11.992], [1.452, 8.335, 6.587], [1.031, 9.946, 8.587], [2.884, 6.058, 9.988], [4.74, 3.009, 12.234], [5.306, 8.948, 6.105], [1.496, 5.989, 10.828], [5.197, 5.54, 12.524], [5.923, 6.235, 5.463], [10.247, 4.506, 8.773], [1.723, 9.815, 7.165], [6.281, 4.722, 6.034], [6.855, 5.044, 7.523], [4.933, 3.802, 6.106], [8.547, 2.899, 7.442], [9.44, 5.187, 6.369], [0.447, 2.175, 8.035], [0.943, 2.064, 6.466], [4.836, 10.209, 7.063], [4.19, 4.328, 13.079], [10.374, 2.282, 11.176], [10.449, 8.126, 16.577], [1.565, 6.952, 16.915], [1.135, 6.697, 24.388], [1.129, 9.139, 24.45], [9.884, 2.751, 24.027], [2.88, 6.746, 22.429], [4.63, 6.696, 24.386], [2.881, 1.499, 22.445], [2.88, 7.992, 24.018], [3.741, 1.185, 17.292], [7.059, 0.802, 19.569], [9.881, 9.471, 22.636], [1.301, 8.101, 20.781], [6.383, 2.751, 24.027], [4.425, 2.253, 19.15], [5.992, 2.122, 20.404], [7.847, 4.253, 16.876], [2.914, 6.819, 20.135], [6.378, 6.75, 22.429], [2.746, 7.636, 15.576], [1.134, 5.334, 22.911], [2.881, 4.217, 22.63], [8.132, 9.139, 24.451], [1.132, 3.896, 24.446], [6.865, 3.603, 19.488], [9.881, 7.995, 24.02], [3.016, 0.794, 15.494], [7.872, 7.168, 15.89], [7.232, 8.421, 20.221], [5.408, 1.91, 16.342], [2.5, 2.984, 17.306], [10.066, 6.983, 20.41], [4.631, 10.585, 22.927], [2.227, 0.507, 18.576], [9.884, 6.747, 22.432], [1.331, 4.066, 18.518], [8.133, 10.587, 22.93], [6.383, 4.221, 22.632], [8.133, 1.454, 24.404], [2.882, 2.749, 24.028], [1.131, 10.586, 22.928], [9.885, 4.217, 22.628], [8.135, 5.333, 22.909], [1.135, 1.452, 24.404], [4.63, 9.137, 24.448], [1.072, 9.479, 19.344], [4.633, 1.451, 24.403], [7.921, 6.11, 13.135], [4.572, 5.566, 20.755], [7.008, 6.37, 18.412], [2.675, 5.663, 18.403], [6.383, 9.475, 22.64], [8.135, 3.896, 24.442], [6.382, 1.503, 22.445], [6.381, 7.993, 24.018], [1.22, 0.26, 20.863], [8.549, 7.844, 17.607], [9.922, 3.373, 18.539], [4.631, 5.333, 22.911], [2.88, 9.472, 22.637], [8.251, 5.714, 20.743], [9.882, 1.498, 22.446], [9.742, 6.24, 18.524], [8.13, 6.698, 24.382], [2.232, 8.098, 18.495], [2.781, 1.453, 20.326], [1.057, 5.618, 20.585], [9.747, 8.748, 19.234], [4.631, 3.894, 24.444], [8.397, 4.651, 18.714], [5.883, 9.608, 19.276], [6.32, 6.688, 20.298], [9.023, 5.344, 15.152], [4.871, 1.359, 14.128], [4.27, 4.066, 14.651], [8.347, 8.849, 12.584], [8.015, 1.554, 17.186], [1.605, 3.195, 14.961], [7.229, 9.326, 17.619], [7.344, 3.783, 11.868], [5.063, 4.383, 17.354], [5.458, 8.355, 15.756], [5.946, 9.77, 13.514], [1.926, 3.13, 20.112], [4.686, 7.935, 19.787], [4.691, 9.968, 17.708], [0.91, 3.49, 11.1], [4.679, 0.328, 20.779], [1.332, 9.582, 14.498]]}, "run_times": ["melt and quench of 2 cells with the learned potential PET-MAD, 64 runs (161 atoms): 2,527 to 5,559 s each on 4 vCPUs (AMD EPYC, Intel Xeon).", "r²SCAN relaxation, 128 runs (161 atoms): 138 to 1,475 s each on 16 vCPUs (AMD EPYC, Intel Xeon).", "HSE06 single point, 4 runs (161 atoms): 414 to 770 s each on 16 vCPUs (AMD EPYC, Intel Xeon)."]}